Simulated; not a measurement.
{"formula": "La5Si2P2", "space_group": "Cmce", "property": "surface energy and work function", "of": {"face": "(1 0 0)", "termination": "P, with 2 La at 0.86 Å beneath it as cut"}, "method": {"name": "r²SCAN+rVV10 on a slab", "program": "dft", "known_error": "In our r²SCAN tests, work functions were 0.2 eV too low on average and up to 0.7 (37 faces of 16 crystals), and five elements' mean surface energies within 21% of measurement; compounds' are untested."}, "notes": ["The surface stress is rough: in our test on one face of a metal, it went from 0.8 to 1.9 N/m with the mesh and the thickness.", "The cut breaks 12.6 La–P (3.07 Å) and 6.3 La–La (3.49 Å) bonds per nm², for the two new faces together.", "The slab is bare and stoichiometric. A learned potential (PET-OMat) chose its cut and starting positions, from which r²SCAN+rVV10 relaxed it. A reconstruction may have been missed, and no other thickness was tried."], "caution": "Some of these results are doubtful; see the notes after them.", "structure": {"cell": {"a": 15.098, "b": 7.925, "c": 8.039}, "sites": [["La", "4a", 0, 0, 0], ["La", "16g", 0.1428, 0.1762, 0.3305], ["Si", "8f", 0, 0.1107, 0.6109], ["P", "8d", 0.2, 0, 0]], "relaxed_in": "r²SCAN+rVV10", "starting_structure": "a calculated one from the Alexandria database", "slab": {"atoms": 36, "thickness_A": 15.1, "surface_cell": {"a": 7.92, "b": 8.04, "gamma": 90.0}}}, "values": {"surface_energy_J_per_m2": 0.93, "work_function_eV": 3.3, "tensile_surface_stress_averaged_over_directions_N_per_m": 0.6, "outer_atoms_move_out_from_slab_middle_A": {"P": -0.13}}, "ground_state": {"method": "r²SCAN+rVV10", "program": "dft", "energy_above_hull_meV_per_atom": 14, "magnetic_order": "ferromagnetic", "kind_of_order_is_decided_in_this_method": false}, "notes_on_the_results": {"notes": ["The slab loses the crystal's weak moments, of up to 0.10 μB, so its energy is counted from the crystal without them. A run can lose moments even where they would lower its energy, so a slab with moments may be lower.", "The remaining notes are on the crystal's structure and ground state.", "The magnetic order is undecided, since the lowest states are too close to rank with confidence. DFT often gives a metal weak moments that the real one lacks, so this one's may not be real."]}, "run_times": {"this_property": ["The learned potential PET-OMat, first guess at the structure, which DFT may not use (18 atoms): 9 s on 4 vCPUs (Intel Xeon).", "The learned potential PET-OMat, screening and relaxations of candidate slabs, 3 runs (at most 96 atoms): from 56 s (1 face) to 4.1 min (13 faces) on 16 vCPUs (AMD EPYC), summing to 6.8 min.", "r²SCAN+rVV10 relaxation in a fixed cell, 6 runs (spin-polarised, cell with vacuum): from 2.3 min (36 atoms, 25 k-points, 4 steps) to 38 min (72 atoms, 15 k-points, 7 steps) on 16 vCPUs (Intel Xeon), summing to 70 min.", "r²SCAN+rVV10 single point, 9 runs: from 47 s (18 atoms, 441 k-points) to 19 min (72 atoms, 28 k-points, spin-polarised, cell with vacuum) on 16 vCPUs (Intel Xeon), summing to 58 min.", "Together these used 36 vCPU-hours.", "These runs were for 4 cuts of its faces together."]}}